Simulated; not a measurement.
{"subject": "A step of wet etching: the Ge–O bond of GeH₂(SiH₃)–OH, attacked in water by F⁻, with 3 further water molecules", "context": "The cluster is a free molecule that stands for one site of SiGe, with no lattice to hold it. The etchant is met in ammonium fluoride and buffered HF. Clusters and etchants are crossed systematically, so this needn't be a workable etch, and one step's rate isn't a film's etch rate.", "cluster_smiles": "[SiH3][GeH2:1][OH:2]", "etchant_smiles": "[F-:3]", "numbered_atoms": "1 is the centre, 2 leaves it, and 3 or an atom like it attacks. Protons on N, O, S and halogens are free to move, so the names are of the starting forms.", "total_charge": -1, "method": {"search": "A learned potential (OrbMol-v2), with a correction for the solvent that we fitted to DFT, searched at random for the complexes, intermediates and saddles, with protons passing directly or by way of the other molecules. It kept only paths on which the named etchant breaks the named bond, though a water may bind the centre too, and which leave the cluster's other bonds whole. So an attack by another of the molecules, on another bond or on a capping group may be faster. Most of that search ran on a quicker network that we taught to copy the potential, which then refined the lowest. All structures are closed shells, so no path by way of radicals, or of the solid's own electrons and holes, was searched.", "structures_and_vibrations": "B3LYP-D4 in PySCF, in a C-PCM continuum of water with SMD's radii (but at least 2 Å for metals), then converged the lowest candidates, followed each saddle downhill to both its ends by relaxations in short steps, and gave the vibrations, by differences of its forces. Its basis is def2-SVP on H to F, and def2-TZVP on heavier atoms without the main groups' f functions, with diffuse functions on N, chalcogens and halogens. Every structure, vibration and energy here is from DFT or beyond. ", "energies": "Final energies are single points by PySCF, in the def2-TZVPD basis with density fitting, in SMD's continuum of water at 25 °C, with SMD18's radii for Br and I and at least 2 Å for each metal. Elements past Kr have def2's scalar-relativistic core potentials, and there is no other relativity, no spin–orbit coupling and no counterpoise correction. The second continuum is C-PCM, with 1.2 times the van der Waals radii (1.32 Å for H, and at least 2.4 Å for metals) and no surface tensions. The values in a vacuum are on the same structures. There most ions with two or more negative charges don't bind their last electrons, which only the basis holds in. CCSD(T) is a composite estimate of its basis limit in a vacuum, with ωB97M-V's solvation energy added: Hartree–Fock in quadruple zeta, MP2's correlation extrapolated from triple and quadruple zeta (both by PySCF), and Psi4's DLPNO-CCSD(T) less its local MP2 in triple zeta, with its normal cut-offs, but for a tight one on pairs and looser ones on triples. The bases are jun-cc-pV(n+d)Z for H, B to F and Al to Cl, cc-pwCVnZ for the d block, and aug-cc-pwCVnZ less its highest diffuse shell for the heavier p block, with core potentials from Cu on. The d block's outer cores and the heavier p block's d shells are correlated, and other cores are frozen. On 14 small reactions of ours, the local approximation was 0.014 eV (0.6% of their mean size) from canonical CCSD(T) on average, and at most 0.04 eV (3%), and bound every complex a little too weakly.", "charges_and_bond_orders": "Charges, Wiberg's bond orders (both in intrinsic atomic orbitals) and frontier levels are ωB97M-V's in SMD. Atoms are numbered by their lines in that point's own structure, and angles are in degrees.", "free_energies": "A free energy adds to each method's energy the zero-point and thermal terms of a rigid rotor and harmonic oscillator, with Grimme's free-rotor entropy for soft modes, at 1 mol/L. Each state is the lowest arrangement that was found for it, with no symmetry number or entropy of conformers, so values are for one bond. Changes of conformer and of hydrogen bonds, the moves of protons away from an intermediate's centre or within the reactants' and products' complexes, and a metal's uptake of water are all taken to be fast.", "barriers_and_rates": "The barrier is the largest rise in free energy along the path, from the separate reactants, their complex, or any intermediate that is reached before that rise's top. B3LYP-D4, with estimated thermal terms, judges which minima off the path are so reached. But where such a minimum seemed deep enough to raise the barrier, and its way in lay within about 30 kJ/mol of that top, ωB97M-V at 25 °C settles it for all methods. Every method's barrier is along the path that is lowest by ωB97M-V, which needn't be its own lowest. Rates are Eyring's, with no tunnelling or recrossing. The continuum is that of pure water at 25 °C at every temperature, which is a rough stand-in for a hot or concentrated bath, and its own entropy is counted in the energy. Bringing molecules together costs a gas's entropy here, so a barrier from the separate reactants probably grows too fast with temperature, by roughly 15 kJ/mol in 100 K, and these rates give no reliable activation energy."}, "known_errors": "These calculations missed their check against measurements, in every method. On 31 measured rates of molecules in water, ωB97M-V's barriers are 13 kJ/mol (17%) off on average, which is over a hundredfold in rate. It orders 49 of 53 clearly different pairs of molecules' rates rightly, but its differences are about as far off as the measured ones are large. Against 19 etch rates of Si, Ge and their compounds, each taken as one site's barrier, it's 27 kJ/mol (30%) off, and orders only 16 of 21 clear pairs rightly, so it doesn't predict selectivities. Its 22 activation energies are 30 kJ/mol (51%) too low on average. No molecule tested an oxidation, fluoride's attack on Si, or any bond of Si or Ge but Si–O, and nothing tested HfO₂, ZrO₂, a low-k film or any III–V compound but AlN. In our own tests, three new searches in place of the one, with an earlier and less thorough way of following them up, moved 102 barriers by 4 kJ/mol (6%) on average, 13 of them by over 10, and by at most 26. Converging and vibrating the structures again in a triple-zeta basis on every atom moved 21 smaller cases' barriers by 1.2 kJ/mol (1.4%) on average, and by at most 4. The forces leave out the grid's response. Adding it, on a finer grid, moved 34 structures' free energies by 0.3 kJ/mol on average (0.4% of a typical barrier), and by at most 3.", "separate_reactants": {"about": "The zero of every level is the cluster alone at 1 mol/L, and the etchant together with its waters at 1 mol/L, each in the continuum.", "cluster": {"centre": "Ge2", "centre's_charge": 0.67, "centre's_neighbours": [{"atoms": "Ge2–O1", "group": "OH, which leaves", "length_ang": 1.836, "bond_order": 0.74, "charge": -0.9, "hydrogen_bonds_accepted": 0}, {"atoms": "Ge2–Si3", "group": "SiH₃", "length_ang": 2.39, "bond_order": 0.98, "charge": 0.43, "angle_from_the_leaving_atom": 104}, {"atoms": "Ge2–H5", "group": "H", "length_ang": 1.544, "bond_order": 0.93, "charge": -0.11, "angle_from_the_leaving_atom": 107}, {"atoms": "Ge2–H6", "group": "H", "length_ang": 1.544, "bond_order": 0.93, "charge": -0.11, "angle_from_the_leaving_atom": 107}], "highest_filled_eV": -10.157, "lowest_empty_eV": 1.017}, "etchant_with_its_waters": {"molecules": "F⁻ + 3 H₂O", "highest_filled_eV": -11.043, "imaginary_modes_counted_as_real_per_cm": ["44i"]}}, "mechanism": "associative: the centre takes a new group, and the bond breaks afterwards", "lowest_path_found": [{"point": "the reactants' complex", "molecules": "GeSiH₆O + F⁻ + 3 H₂O", "free_energy_at_25_C_kJ_per_mol": {"ωB97M-V": 26.3, "PBE0-D3(BJ)": 22.9, "r²SCAN-D4": 19.3, "LC-ωPBE-D3(BJ)": 28.3, "CCSD(T)": 28.9, "ωB97M-V in C-PCM": 25.0}, "energy_without_thermal_terms_by_ωB97M-V_kJ_per_mol": -39.5, "centre": "Ge2", "centre's_charge": 0.66, "centre's_neighbours": [{"atoms": "Ge2–O3", "group": "OH, which leaves", "length_ang": 1.825, "bond_order": 0.75, "charge": -0.89, "hydrogen_bonds_accepted": 1}, {"atoms": "Ge2–Si1", "group": "SiH₃", "length_ang": 2.398, "bond_order": 0.97, "charge": 0.39, "angle_from_the_leaving_atom": 110}, {"atoms": "Ge2–H11", "group": "H", "length_ang": 1.545, "bond_order": 0.93, "charge": -0.11, "angle_from_the_leaving_atom": 108}, {"atoms": "Ge2–H12", "group": "H", "length_ang": 1.541, "bond_order": 0.95, "charge": -0.1, "angle_from_the_leaving_atom": 103}]}, {"point": "held point 1", "what": "No lower saddle was found for this part, in which Ge2–F4 forms. In its place this is the structure relaxed with Ge2–F4 held apart, from which DFT falls to the bonded side when it's let go.", "force_left_on_that_bond_eV_per_ang": 0.13, "free_energy_at_25_C_kJ_per_mol": {"ωB97M-V": 65.7, "PBE0-D3(BJ)": 66.5, "r²SCAN-D4": 63.6, "LC-ωPBE-D3(BJ)": 68.1, "CCSD(T)": 71.4, "ωB97M-V in C-PCM": 60.7}, "energy_without_thermal_terms_by_ωB97M-V_kJ_per_mol": -0.4, "centre": "Ge2", "centre's_charge": 0.65, "centre's_neighbours": [{"atoms": "Ge2–O3", "group": "OH, which leaves", "length_ang": 1.855, "bond_order": 0.69, "charge": -0.85, "hydrogen_bonds_accepted": 1}, {"atoms": "Ge2–Si1", "group": "SiH₃", "length_ang": 2.393, "bond_order": 0.97, "charge": 0.42, "angle_from_the_leaving_atom": 107}, {"atoms": "Ge2–F4", "group": "F", "length_ang": 3.366, "bond_order": 0, "charge": -0.81, "hydrogen_bonds_accepted": 1, "angle_from_the_leaving_atom": 157}, {"atoms": "Ge2–H11", "group": "H", "length_ang": 1.534, "bond_order": 0.95, "charge": -0.09, "angle_from_the_leaving_atom": 101}, {"atoms": "Ge2–H12", "group": "H", "length_ang": 1.544, "bond_order": 0.94, "charge": -0.1, "angle_from_the_leaving_atom": 106}], "other_imaginary_modes_counted_as_real_per_cm": ["19i"]}, {"point": "intermediate 1", "what": "an adduct", "molecules": "GeSiH₆OF⁻ + 3 H₂O", "free_energy_at_25_C_kJ_per_mol": {"ωB97M-V": 43.3, "PBE0-D3(BJ)": 47.8, "r²SCAN-D4": 40.2, "LC-ωPBE-D3(BJ)": 50.6, "CCSD(T)": 54.5, "ωB97M-V in C-PCM": 35.2}, "energy_without_thermal_terms_by_ωB97M-V_kJ_per_mol": -25.6, "centre": "Ge2", "centre's_charge": 0.67, "centre's_neighbours": [{"atoms": "Ge2–O3", "group": "OH, which leaves", "length_ang": 1.947, "bond_order": 0.54, "charge": -0.9, "hydrogen_bonds_accepted": 1}, {"atoms": "Ge2–Si1", "group": "SiH₃", "length_ang": 2.384, "bond_order": 0.97, "charge": 0.4, "angle_from_the_leaving_atom": 101}, {"atoms": "Ge2–F4", "group": "F", "length_ang": 2.206, "bond_order": 0.23, "charge": -0.72, "hydrogen_bonds_accepted": 1, "angle_from_the_leaving_atom": 175}, {"atoms": "Ge2–H11", "group": "H", "length_ang": 1.534, "bond_order": 0.94, "charge": -0.11, "angle_from_the_leaving_atom": 92}, {"atoms": "Ge2–H12", "group": "H", "length_ang": 1.54, "bond_order": 0.93, "charge": -0.11, "angle_from_the_leaving_atom": 98}]}, {"point": "held point 2", "what": "No lower saddle was found for this part, in which Ge2–O3 breaks and H16 moves from O6 to O3. In its place this is the structure relaxed with Ge2–O3 held apart, from which DFT falls to the bonded side when it's let go.", "force_left_on_that_bond_eV_per_ang": 0.1, "free_energy_at_25_C_kJ_per_mol": {"ωB97M-V": 86.5, "PBE0-D3(BJ)": 84.7, "r²SCAN-D4": 81.2, "LC-ωPBE-D3(BJ)": 89.5, "CCSD(T)": 92.8, "ωB97M-V in C-PCM": 89.1}, "energy_without_thermal_terms_by_ωB97M-V_kJ_per_mol": 31.1, "centre": "Ge2", "centre's_charge": 0.71, "centre's_neighbours": [{"atoms": "Ge2–O3", "group": "OH₂, which leaves", "length_ang": 3.457, "bond_order": 0.03, "charge": -0.88, "hydrogen_bonds_accepted": 0}, {"atoms": "Ge2–Si1", "group": "SiH₃", "length_ang": 2.394, "bond_order": 0.97, "charge": 0.43, "angle_from_the_leaving_atom": 83}, {"atoms": "Ge2–F4", "group": "F", "length_ang": 1.824, "bond_order": 0.57, "charge": -0.62, "hydrogen_bonds_accepted": 0, "angle_from_the_leaving_atom": 174}, {"atoms": "Ge2–H11", "group": "H", "length_ang": 1.538, "bond_order": 0.94, "charge": -0.09, "angle_from_the_leaving_atom": 73}, {"atoms": "Ge2–H12", "group": "H", "length_ang": 1.537, "bond_order": 0.94, "charge": -0.09, "angle_from_the_leaving_atom": 76}]}, {"point": "the products' complex", "molecules": "GeSiH₅F + OH⁻ + 3 H₂O", "free_energy_at_25_C_kJ_per_mol": {"ωB97M-V": 81.9, "PBE0-D3(BJ)": 80.5, "r²SCAN-D4": 75.4, "LC-ωPBE-D3(BJ)": 87.5, "CCSD(T)": 86.4, "ωB97M-V in C-PCM": 88.2}, "energy_without_thermal_terms_by_ωB97M-V_kJ_per_mol": 28.6, "centre": "Ge2", "centre's_charge": 0.71, "centre's_neighbours": [{"atoms": "Ge2–O3", "group": "OH₂, which leaves", "length_ang": 4.008, "bond_order": 0, "charge": -0.9, "hydrogen_bonds_accepted": 0}, {"atoms": "Ge2–Si1", "group": "SiH₃", "length_ang": 2.396, "bond_order": 0.97, "charge": 0.43}, {"atoms": "Ge2–F4", "group": "F", "length_ang": 1.834, "bond_order": 0.56, "charge": -0.58, "hydrogen_bonds_accepted": 2}, {"atoms": "Ge2–H11", "group": "H", "length_ang": 1.537, "bond_order": 0.95, "charge": -0.08}, {"atoms": "Ge2–H12", "group": "H", "length_ang": 1.537, "bond_order": 0.95, "charge": -0.08}]}], "barrier": {"at_25_C_kJ_per_mol": {"ωB97M-V": 86.5, "PBE0-D3(BJ)": 84.7, "r²SCAN-D4": 81.2, "LC-ωPBE-D3(BJ)": 89.5, "CCSD(T)": 92.8, "ωB97M-V in C-PCM": 89.1}, "range_over_the_methods_kJ_per_mol": 11.6, "that_range_as_percent_of_ωB97M-V's_barrier": 13, "by_ωB97M-V_it_runs": "from the separate reactants to held point 2", "its_parts_by_ωB97M-V_kJ_per_mol": {"energy_in_a_vacuum": -8.2, "the_continuum": 39.3, "zero_point_energy": 2.8, "thermal_enthalpy": -0.9, "minus_T_times_entropy": 53.5}, "the_same_rise_by_the_structures'_B3LYP-D4_kJ_per_mol": 85.6}, "rates": [{"celsius": 25, "barrier_by_ωB97M-V_kJ_per_mol": 86.5, "log10_of_the_rate_per_second_with_1_mol_per_L_of_etchant": {"ωB97M-V": -2.4, "PBE0-D3(BJ)": -2.0, "r²SCAN-D4": -1.4, "LC-ωPBE-D3(BJ)": -2.9, "CCSD(T)": -3.5, "ωB97M-V in C-PCM": -2.8}, "log10_of_the_dilute_rate_constant_from_the_separate_reactants_by_ωB97M-V_L_per_mol_s": -2.4}, {"celsius": 80, "barrier_by_ωB97M-V_kJ_per_mol": 96.5, "log10_of_the_rate_per_second_with_1_mol_per_L_of_etchant": {"ωB97M-V": -1.4, "PBE0-D3(BJ)": -1.1, "r²SCAN-D4": -0.6, "LC-ωPBE-D3(BJ)": -1.9, "CCSD(T)": -2.3, "ωB97M-V in C-PCM": -1.8}}], "net_reaction": {"about": "That bond's reaction with the neutral reagent, between separate molecules in the continuum with no explicit water, each at 1 mol/L but for water, which is pure. Against eight measured equilibria, ωB97M-V's net reactions are 28 kJ/mol (109%) too favourable for the four in which HF replaces a borate's OH, and 6 (47%) off on average for the rest. Against the NBS tables (Wagman et al., J. Phys. Chem. Ref. Data 11, Suppl. 2, 1982), ωB97M-V in SMD hydrates a lone HF 14 kJ/mol (43%) too weakly, and a water 4 kJ/mol (16%) too strongly, which by itself makes the side with HF too high.", "smiles": "F + [OH][GeH2][SiH3] >> O + [F][GeH2][SiH3]", "free_energy_at_25_C_kJ_per_mol": {"ωB97M-V": -31.4, "PBE0-D3(BJ)": -29.1, "r²SCAN-D4": -32.0, "LC-ωPBE-D3(BJ)": -30.8, "CCSD(T)": -27.0, "ωB97M-V in C-PCM": -28.4}, "energy_without_thermal_terms_by_ωB97M-V_kJ_per_mol": -41.1}, "other_saddles_or_held_points": {"about": "These are the structures' own B3LYP-D4 energies, with no thermal terms, above the reactants' complex. None is on the paths above.", "list": [{"between": ["intermediate 1", "an adduct"], "is_a_saddle": true, "energy_kJ_per_mol": 56.1, "changing_bonds_ang": ["Ge–O 2.24", "O–H 1.13", "O–H 1.31"]}, {"between": ["the reactants' complex", "the products' complex"], "is_a_saddle": true, "energy_kJ_per_mol": 89.4, "changing_bonds_ang": ["Ge–O 2.45", "Ge–F 1.85"]}]}, "starts_in_the_search": 9873, "doubts": ["Some of these results are doubtful; see the notes after them."], "series": ["Ge–OH, with H or SiH₃ on the centre, in which what changes is the number of SiH₃ groups on the centre", "GeH₂(SiH₃)–OH with each etchant"], "structures_ang": {"the separate cluster": ["O 0.934 -1.454 -1.025", "Ge 0.444 0.295 -0.756", "Si -0.856 0.219 1.249", "H 1.469 -1.551 -1.828", "H -0.347 0.748 -2.002", "H 1.740 1.126 -0.638", "H -2.026 -0.675 1.054", "H -1.332 1.587 1.578", "H -0.026 -0.295 2.367"], "the reactants' complex": ["Si 0.649 1.731 0.975", "Ge 2.088 -0.007 0.164", "O 1.154 -1.568 0.024", "F -0.849 -1.275 -1.584", "O -0.698 -1.809 2.104", "O -2.536 -0.674 0.280", "O -0.297 0.889 -2.912", "H -0.541 1.865 0.096", "H 0.198 1.430 2.357", "H 1.386 3.023 0.982", "H 2.680 0.313 -1.227", "H 3.220 -0.358 1.149", "H 0.401 -1.474 -0.631", "H 0.048 -1.787 1.462", "H -1.908 -0.876 -0.473", "H -1.427 -1.400 1.588", "H -2.534 0.292 0.354", "H -0.518 1.619 -2.316", "H -0.515 0.066 -2.392"], "held point 1": ["Si -1.327 -1.429 0.013", "Ge -0.521 0.040 -1.696", "O -1.377 1.671 -1.475", "F 1.449 -2.555 -0.853", "O 1.898 1.547 1.296", "O 2.543 -1.100 0.824", "O -0.808 2.338 1.117", "H -0.478 -1.396 1.226", "H -1.492 -2.815 -0.483", "H -2.678 -0.923 0.395", "H 0.947 0.472 -1.594", "H -0.854 -0.427 -3.129", "H -2.334 1.594 -1.613", "H 2.025 0.590 1.096", "H 0.935 1.723 1.223", "H 2.074 -1.709 0.133", "H 2.491 -1.581 1.663", "H -1.406 1.813 1.669", "H -1.088 2.147 0.187"], "intermediate 1": ["Si -1.341 -1.439 0.139", "Ge -0.215 -0.156 -1.526", "O -1.327 1.442 -1.565", "F 1.174 -1.862 -1.362", "O 1.314 0.995 2.055", "O 2.576 -1.125 0.674", "O -0.906 2.342 0.922", "H -0.476 -1.662 1.325", "H -1.718 -2.766 -0.418", "H -2.590 -0.773 0.602", "H 1.039 0.668 -1.208", "H -0.381 -0.580 -2.997", "H -2.257 1.227 -1.732", "H 1.673 0.272 1.495", "H 0.561 1.389 1.562", "H 2.048 -1.456 -0.111", "H 2.603 -1.871 1.291", "H -0.665 3.279 0.873", "H -1.112 2.077 -0.019"], "held point 2": ["Si 1.431 0.810 -1.282", "Ge 1.484 -1.576 -1.094", "O 0.601 -0.908 2.181", "F 2.013 -2.110 -2.756", "O -2.188 -0.247 -1.280", "O -1.668 -0.022 1.261", "O -1.415 2.561 1.579", "H 2.824 1.290 -1.465", "H 0.623 1.180 -2.469", "H 0.854 1.413 -0.059", "H 2.580 -2.171 -0.193", "H 0.142 -2.305 -0.921", "H 1.187 -0.138 2.174", "H -1.990 -0.188 -0.283", "H -1.673 -1.006 -1.588", "H -0.290 -0.561 1.827", "H -2.398 -0.354 1.803", "H -0.598 2.776 1.106", "H -1.520 1.556 1.461"], "the products' complex": ["Si -2.298 0.338 0.943", "Ge -1.031 2.204 1.751", "O 1.622 -0.727 1.089", "F 0.645 2.017 1.032", "O 0.541 1.203 -1.778", "O 2.184 -2.930 -2.544", "O 0.574 -1.368 -1.234", "H -1.655 -0.922 1.380", "H -3.656 0.445 1.533", "H -2.383 0.396 -0.535", "H -1.448 3.589 1.231", "H -0.731 2.223 3.258", "H 1.389 0.212 1.177", "H 0.616 1.607 -0.898", "H 0.522 0.208 -1.588", "H 2.681 -3.416 -1.871", "H 1.539 -2.339 -2.018", "H -0.312 -1.743 -1.134", "H 1.200 -0.999 0.209"]}, "notes_on_the_results": {"doubts": ["The highest point of the climb is held point 2, and no saddle, so the barrier is only a rough one."]}, "run_times": ["search by a learned potential (OrbMol-v2) plus a model of solvation, 2 runs (10 to 19 atoms): 170 to 1,596 s each on 16 vCPUs (Intel Xeon).", "convergence of saddles, with the descents to their ends, by B3LYP-D4 in C-PCM water, in PySCF, 5 runs (19 atoms): 176 to 681 s each on 8 vCPUs (AMD EPYC, Intel Xeon).", "relaxation of the lowest candidates by B3LYP-D4 in C-PCM water, in PySCF, 4 runs (19 atoms): 35 to 313 s each on 8 vCPUs (AMD EPYC).", "vibrations by B3LYP-D4 in C-PCM water, in PySCF, 5 runs (19 atoms): 260 to 332 s each on 16 vCPUs (AMD EPYC, Intel Xeon).", "def2-TZVPD single points in PySCF, in four functionals in SMD water, and in ωB97M-V also in C-PCM and a vacuum, 12 runs (2 to 19 atoms): 11 to 339 s each on 4 vCPUs (AMD EPYC, Intel Xeon).", "search by a learned potential (OrbMol-v2) plus a model of solvation, 4 runs (2 to 9 atoms): 10 to 30 s each on 4 vCPUs (AMD EPYC).", "relaxation of the lowest candidates by B3LYP-D4 in C-PCM water, in PySCF, 5 runs (2 to 10 atoms): 12 to 149 s each on 4 vCPUs (AMD EPYC, Intel Xeon).", "vibrations by B3LYP-D4 in C-PCM water, in PySCF, 5 runs (2 to 10 atoms): 7 to 107 s each on 4 vCPUs (AMD EPYC, Intel Xeon)."]}